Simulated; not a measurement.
{"formula": "BaO", "space_group": "P6_3/mmc", "property": "point defect", "of": {"defect": "Y on Ba's site"}, "method": {"name": "HSE06 supercell at one k-point, with the atoms held where r²SCAN left them after a search in PBEsol, and corrected for its size", "program": "VASP 6.6.1, with our DFT code for the band gap and the permittivities, and pydefect 0.10.1 for the correction", "known_error": "Twenty donors' levels were 0.13 eV from measured ones on average, but the eight deeper than 0.1 eV were 0.3 off and the worst 1.2."}, "notes": ["Charges from +1 to −1 were calculated, in a supercell of 48 atoms whose images lie 10.1 Å apart. There, at one mean-value k-point, away from Γ, VASP relaxed seven defect structures with PBEsol, and then, with r²SCAN, the best at each charge that the defect held. A relaxation stops, often at its first step in the second functional, once it is predicted to gain under 4 meV more in the first or 8 meV in the second, and that gain is counted. One that runs out of steps may have up to 50 meV left. The size correction (after Kumagai and Oba) uses a static permittivity of 16 to 38 by axis.", "A DX centre isn't ruled out, since the search has missed that deep state of charge −1 in other such donors. Places off the site weren't searched at a charge of +1, and so small an ion may lie lower at one. Only the nearest neighbours are listed, so longer bonds may be left out.", "The remaining notes are on the crystal's structure and ground state.", "A real form can lie above another if it is made at high pressure or temperature. DFT can also misrank two forms, as r²SCAN puts rutile above anatase, and hcp Co above bcc.", "The gap in r²SCAN is typically 20 to 30% too narrow, by our tests."], "caution": "Some of these results are doubtful; see the notes after them.", "values": {"host_band_gap_eV": 3.81, "stable_charges": [1, 0], "further_charges_may_be_stable": true, "transition_levels": [{"charges": "+1/0", "above_valence_band_eV": 3.79, "below_conduction_band_eV": 0.02, "kind": "shallow donor"}]}, "structure": {"cell": {"a": 3.787, "c": 6.616}, "sites": [["Ba", "2c", "1/3", "2/3", 0.25], ["O", "2a", 0, 0, 0]], "relaxed_in": "r²SCAN", "starting_structure": "a calculated one from the Materials Project"}, "ground_state": {"method": "r²SCAN", "program": "our DFT code", "energy_above_hull_meV_per_atom": 15, "magnetic_order": "none"}, "notes_on_the_results": {"notes": ["VASP then ran HSE06 on two of the defect's structures and on the perfect cell, with the atoms held. Those are the states that were stable in r²SCAN or might become so, and the hybrid hasn't tested any other charge. The valence-band top is the perfect cell's highest level, moved by r²SCAN's step from its k-point to the true top, and the gap of 3.8 eV is HSE06's by our DFT code.", "As the Fermi level rises through the gap, the defect's charge goes from +1 to 0. (+1/0) is shallow: no deeper state of its electron was found, and a hydrogen-like model with a calculated band mass of 0.53 free-electron masses binds it by roughly 0.016 eV. No negative state was found to be stable in the gap.", "Counting from the valence-band top, the study from r²SCAN's energies, in the same gap, has (+1/0) shallow, about 0.016 eV from the conduction-band bottom by a hydrogen-like model.", "At a charge of +1, it has 6 O at 2.38 Å, where Ba had 6 O at 2.74 Å.", "In HSE06 some of the charge is in a band at a charge of 0, so that state is left out.", "These further numbers aren't settled. A state at a charge of 0 isn't counted, since some of the charge is in a band. If it is counted, then by HSE06's own states, at +1 and 0, (+1/0) lies 0.09 eV inside the conduction band. The energy of so spread an electron depends on the cell. At its one k-point, the perfect crystal's lowest empty level lies 0.25 eV above the conduction-band bottom, and the electron gains up to 0.13 eV by exchange with itself.", "A shallow level's depth isn't the hybrid's own, since the model takes its mass and permittivity from the study in r²SCAN. HSE06 often makes so wide a gap too narrow, by a few tenths of an eV or, in the widest, by over 2 eV, so levels may lie further from one edge or both than is given, and one just inside the true gap may be missed.", "The remaining notes are on the crystal's structure and ground state.", "The crystal lies 15 meV per atom above another structure of this formula, a measured one (COD 9008599) in space group Fm-3m."]}, "run_times": {"this_property": ["Our DFT code, r²SCAN single point (4 atoms, 144 k-points): 4 s on 4 vCPUs (Intel Xeon).", "Our DFT code, HSE06 single point with band energies (4 atoms, 144 k-points, bands at 1 k-point): 7 s on 16 vCPUs (AMD EPYC).", "Our DFT code, r²SCAN single point with band energies (4 atoms, 320 k-points, bands at 4 k-points): 7 s on 4 vCPUs (Intel Xeon Platinum 8259CL).", "Our DFT code, r²SCAN DFPT Γ-point phonons, permittivity and Born charges with their ground state (4 atoms, 196 k-points, 196-point k-mesh for the density and further k-points of its own for the field's response): 15 s on 4 vCPUs (Intel Xeon 6975P-C).", "pydefect, finite-size charge corrections, 7 runs: 2 s each on 4 vCPUs, summing to 14 s.", "Its runs, timed or not, include those on the perfect crystal, and the semilocal search for the defect's structures."]}}